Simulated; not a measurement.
{"formula": "ZrPd6Al5", "space_group": "Cmmm", "property": "optical response and colour of a metal", "method": {"name": "r²SCAN", "program": "dft", "known_error": "In our tests on 21 metals, its reflectance near 633 nm missed the measured one by 4 percentage points in the median, but by 19 to 28 in copper, TiN and AuAl₂, and in an earlier test by 38 in VN."}, "notes": ["The spectrum is that of independent particles, without local fields or spin–orbit coupling. The free electrons' damping isn't calculated, but taken as 0.1 eV. The transitions between bands are smeared by 0.1 eV, and their lifetimes, which would smooth peaks and dips, are left out.", "A reflectance is a flat surface's at normal incidence, and the colour is that of its mirror reflection in daylight. They and ε are means over polarisations. The film is free-standing and has that mean ε, and the sunlight is AM1.5G. The sphere is far smaller than the wavelength, and a value for a range is a mean over photon energy.", "The lowest plasmon is taken as the first energy at which ε₁ rises through zero with an ε₂ under 2, or under 5 if that zero is sharp. The strongest peak of energy loss can lie far higher. Over 8 eV ε₁ often grazes zero, so the plasmon can be many eV wide, and another zero could have counted. Its energy hasn't been tested against measurement."], "values": {"unscreened_plasma_energy_of_free_electrons_eV": 4.4, "least_unscreened_plasma_energy_over_polarisations_eV": 3.15, "polarisation_of_plasmon_and_onset": "along a", "lowest_plasmon_eV": 16.67, "interband_onset_eV": null, "reflectance_percent": {"450 nm": 50, "550 nm": 55, "633 nm": 57, "650 nm": 58}, "permittivity_at_633_nm": {"ε1": -4.7, "ε2": 19}, "interband_ε2": {"0.5 eV": 65, "0.75 eV": 41, "1 eV": 31, "1.25 eV": 23, "1.5 eV": 22, "2 eV": 18, "3 eV": 9.6, "5 eV": 7.8}, "plasmonic_quality_−ε1/ε2_at_633_nm": 0.25, "colour_CIELAB": {"L*": 79, "a*": 0, "b*": 5, "C*": 5}, "sunlight_absorbed_by_an_opaque_piece_percent": 39, "daylight_through_a_10_nm_film_percent": 27, "width_of_hyperbolic_range_eV": 0.0, "absorption_of_a_small_sphere_in_water_um2_per_um3": {"400 to 700 nm": 20, "700 to 1350 nm": 6.0}, "mean_interband_ε2_from_800_to_2500_nm": 33}, "structure": {"cell": {"a": 4.407, "b": 13.197, "c": 6.207}, "sites": [["Zr", "2a", 0, 0, 0], ["Pd", "4l", 0, 0.5, 0.2632], ["Pd", "8n", 0, 0.1723, 0.2569], ["Al", "2d", 0, 0, 0.5], ["Al", "4i", 0, 0.3307, 0], ["Al", "4j", 0, 0.3371, 0.5]], "relaxed_in": "r²SCAN", "starting_structure": "a calculated one from the Alexandria database"}, "ground_state": {"method": "r²SCAN", "program": "dft", "energy_above_hull_meV_per_atom": 69, "magnetic_order": "none"}, "notes_on_the_results": {"notes": ["The free electrons' plasma energy is 4.40 eV (5.2 along a, 3.2 along b and 4.6 along c). The plasmon is given for light polarised along a, where the crystal conducts best. That polarisation's ε₁ first rises through zero at 2.63 eV, but with an ε₂ of 11 that is too damped to count as a plasmon. The lowest zero that is sharp, or has little loss, is the plasmon at 16.67 eV.", "For light polarised along a, the ε₂ of the transitions between bands is already over 1 at 0.3 eV, the lowest energy that is looked at, so no onset is given. A clear window, in which it stays under 1 just above the plasmon, is looked for only where the plasmon lies under 5 eV.", "At 633 nm, by axis, ε is −1.0 + 15i along a, −7.9 + 20i along b and −5.1 + 21i along c. Depending on the polarisation, it reflects 50% along a, 62% along b and 60% along c, a contrast of 12 points.", "The absorption of a small sphere of it in water has no strong, clear peak between 0.5 and 5 eV, but rises to 54 μm² per μm³ by 5 eV. The sphere's plasmon needs ε₁ near −3.5 and a small ε₂.", "From 5.35 eV to 5.97 eV, ε₁ is negative for one polarisation and positive for another, and that is the widest of several such stretches. But to count as hyperbolic it has to be larger in size than ε₂ in both, and no such range is 0.05 eV wide. Within that stretch it comes nearest at 5.85 eV, where ε is −0.37 + 7.0i along a, 0.36 + 7.0i along b and −0.27 + 8.1i along c.", "The remaining notes are on the crystal's structure and ground state.", "The crystal's relaxation began in space group P2/m with 12 atoms in the primitive cell, and ended within 0.03 Å of the higher symmetry of space group Cmmm."]}, "run_times": {"this_property": ["r²SCAN single point with independent-particle optics (12 atoms, 350 k-points, 91 empty bands, k·p interpolation between the k-points): 47 min on 16 vCPUs (AMD EPYC)."]}}